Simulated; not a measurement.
{"formula": "Sr5CaAl2O8F2", "space_group": "Fmm2", "property": "self-trapping of a carrier as a small polaron", "of": {"carrier": "electron"}, "method": {"name": "r²SCAN supercell at one k-point, searched from several distortions in PBEsol, with the carrier's self-interaction avoided by taking its energy from an orbital of the distorted, neutral cell and its forces from a run with a twentieth of it, and corrected for the cell's size", "program": "VASP 6.6.1, with our DFT code for the permittivities, and pydefect 0.10.1 for the correction", "known_error": "In 34 cases in oxides and halides, of which only three were free holes, it agreed with measurement on whether a carrier traps itself."}, "notes": ["The supercell has 72 atoms, and its images lie 9.5 Å apart. In that cell, at one mean-value k-point, away from Γ, VASP relaxed five starting distortions with PBEsol, and then with r²SCAN the lowest that stayed localised. In r²SCAN, at that k-point, the undistorted cell's lowest empty orbital is 50% on Sr, 40% on Ca and 7% on O, counting only what lies within spheres about the atoms, which would miss much of it if it is s-like. The electron's level is the energy of the lowest empty orbital of the distorted, neutral cell.", "The remaining notes are on the crystal's structure and ground state.", "The gap in r²SCAN is typically 20 to 30% too narrow, by our tests."], "caution": "Some of these results are doubtful; see the notes after them.", "structure": {"cell": {"a": 9.514, "b": 11.077, "c": 9.41}, "sites": [["Sr", "4a", 0, 0, 0], ["Sr", "8b", 0.25, 0.25, 0.0903], ["Sr", "8d", 0.1678, 0, 0.3359], ["Ca", "4a", 0, 0, 0.6623], ["Al", "8c", 0, 0.2497, 0.3366], ["O", "8c", 0, 0.1471, 0.4831], ["O", "8c", 0, 0.1466, 0.1934], ["O", "16e", 0.1418, 0.1473, 0.8327], ["F", "8d", 0.2441, 0, 0.5872]], "relaxed_in": "r²SCAN", "starting_structure": "a calculated one from the Materials Project"}, "values": {"trapping_energy_eV": null}, "ground_state": {"method": "r²SCAN", "program": "our DFT code", "energy_above_hull_meV_per_atom": 9, "magnetic_order": "none"}, "notes_on_the_results": {"notes": ["The numbers below aren't settled, and the electron may not be trapped at all, since it is spread over many atoms, and bound only by the correction for the cell's size.", "The electron traps itself, and gains 0.21 eV over a free one at the conduction-band bottom. Its level lies 2.24 eV below that edge, and the distortion costs 2.03 eV of that.", "21% of its orbital is on one Sr, with 31% in all on two O, 12% on another Sr and 12% on one Al nearby. The first Sr's 8 bonds to O, of 2.75 to 2.87 Å, change by between −0.10 and +0.75 Å, and its 2 bonds to F, of 2.77 Å, change by between −0.11 and +0.12 Å. The Sr moves 0.21 Å relative to those neighbours.", "These energies already include pydefect's correction for the cell's small size, mostly for the ions' polarisation beyond it. It lowers the electron's energy by 0.48 eV and deepens its level by 0.97 eV, but those parts depend on the supercell, and only the totals belong to the crystal. The correction uses a high-frequency permittivity of 3.2, and a static permittivity of 16.1 to 17.1 by axis.", "Hopping barrier: 0.19 eV, at the hop's midpoint, with the atoms relaxed there. Three kinds of hop between equivalent sites were calculated. On the easiest route across the crystal, the hardest hop moves the electron 3.07 Å, counted between the atoms that hold most of it. Tunnelling is left out. Hops by way of the other kinds of Sr site weren't calculated, and may be easier. In our one comparison with a measured barrier for an electron, in LiNbO₃, this method's was 0.26 eV too low."]}, "run_times": {"this_property": ["Our DFT code, r²SCAN single point (18 atoms, 36 k-points): 14 s on 4 vCPUs (Intel Xeon).", "Our DFT code, r²SCAN DFPT Γ-point phonons, permittivity and Born charges with their ground state (18 atoms, 36 k-points, further k-points of its own for the field's response): 35 s on 16 vCPUs (AMD EPYC).", "pydefect, finite-size charge corrections, 13 runs: 2 to 6 s each on 4 vCPUs (AMD EPYC), summing to 46 s."]}}